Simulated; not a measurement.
{"film": "amorphous Ga–Zn oxide (Ga:Zn = 1:5)", "defect": "none", "method": "Plane-wave PAW DFT in VASP 6.6.1, with the potentials In_d, Ga_d_GW, Zn, O and H, at 450 eV, in a periodic amorphous cell of about 72 metal atoms, made self-consistent at the one k-point (¼, ¼, ¼). Each run begins with a rough one in PBEsol, which in a charged cell gives a BRMIX warning, as it starts from neutral atoms. Every run is a single point at a structure that r²SCAN relaxed in our DFT code, in a cell that a learned potential had quenched. r²SCAN and LAK are meta-GGAs, and HSE06 is a screened hybrid. A quadrupole coupling, as NMR sees it, is C_Q = eQV_zz/h, where V_zz is the largest principal value in size of the electric field gradient at the nucleus, with the atoms at rest and no spin. η is that tensor's asymmetry, from 0 to 1, and near 1 the sign of C_Q means little. Q is 2.85783 for ²H, −25.58 for ¹⁷O, 772 for ¹¹⁵In, 107 for ⁷¹Ga and 122 for ⁶⁷Zn, in mb (Pyykkö, Mol. Phys. 116, 1328, 2018), the last good to 8%. The cores are frozen, so their polarisation is left out. Semicore r²SCAN frees the s and p shells under the metals' d shells, with their _sv_GW potentials at 520 eV. In, Ga and Zn count as bonded to O within 2.65, 2.35 and 2.5 Å, and to H within 2.45, 2.2 and 2.25, and H to O within 1.3.", "film's_making": "The film is modelled by 7 cubic, periodic and stoichiometric cells of 150 atoms, with no surface and no hydrogen of their own. A learned potential cooled each from a melt, at 30 K/ps from 1,900 to 700 K, at no pressure. Most compositions were cooled more slowly, but those like this one then tend to crystallise. 1 more of this film's cells was dropped for beginning to crystallise. r²SCAN relaxed the cells to zero pressure, though a cube keeps a shear stress of about 1 GPa, and aged them: it put a vacancy (neutral, and +2) or a proton at each O, or a hydride beside each metal atom, relaxed, undid that and relaxed again, and kept any form that was over 0.04 eV lower with no O–O or metal–metal bond. A wider search can still find lower ones. A sputtered or ALD film isn't made so, and its structure may differ.", "known_errors": "Against PySCF's r²SCAN with all electrons in 11 small molecules, the gradients at In, Ga and Zn were on average 10 to 12% too small with the usual potentials, and 2 to 4% with semicore ones, which free the next s and p shells. With either they were about 4% too small at O, and 3% too large at H. In four cells of amorphous InGaZnO₄, semicore potentials raised In's by 10%, Ga's by 9% and Zn's by 4%. No value here is corrected for that. In five defects' cells with the usual potentials, a cutoff of 600 eV or four k-points moved an element's in r²SCAN by under 1% on average. No larger cell was tried, and no second code has repeated a film.", "lab_check": "Against seven measured couplings of Zn, Ga and O in crystalline oxides and hydroxides, r²SCAN's median miss was 20%, which misses our bar of 15%, LAK's 20% and HSE06's 18%. r²SCAN's were 20 to 26% too small at three Ga, 43% at the one Zn, and up to 17% too large at three O. With semicore potentials, which we tried afterwards, its median miss was 18%. We found none at In or H, or in a film.", "series": "Quadrupole couplings: perfect cells of amorphous Ga–Zn oxide (Ga:Zn = 1:5)", "cell": {"name": "cell 2", "atoms": "Ga12 Zn60 O78", "side_Å": 12.43, "film's_density_g/cm³": 5.27}, "⁷¹Ga": {"columns": "the atom (and its neighbours), its shortest and longest bonds in Å, C_Q in MHz in r²SCAN, LAK, HSE06 and semicore r²SCAN, and η in r²SCAN", "rows": ["0 (4 O) 1.81 1.86 -12.2 -12.2 -12.8 -13.3 0.35", "1 (4 O) 1.83 1.89 21.0 21.1 21.8 23.4 0.41", "2 (4 O) 1.81 1.93 -15.4 -15.3 -16.1 -16.8 0.29", "3 (4 O) 1.83 1.89 -13.5 -13.4 -14.1 -15.1 0.99", "4 (4 O) 1.81 1.90 -17.0 -16.9 -17.7 -19.0 0.79", "5 (4 O) 1.83 1.90 10.4 10.4 11.0 11.4 0.22", "6 (4 O) 1.77 1.93 28.3 28.4 29.3 30.8 0.92", "7 (4 O) 1.79 1.95 29.7 29.7 30.9 31.8 0.71", "8 (4 O) 1.79 1.94 -19.8 -19.9 -20.7 -21.5 0.92", "9 (4 O) 1.83 1.90 -10.9 -10.9 -11.4 -12.1 0.90", "10 (4 O) 1.82 1.91 13.8 13.8 14.2 15.2 0.73", "11 (4 O) 1.79 1.94 -22.6 -22.7 -23.6 -25.1 0.63"], "mean_size_of_C_Q_MHz": {"all": {"r²SCAN": 17.9, "LAK": 17.9, "HSE06": 18.6, "semicore r²SCAN": 19.6}}}, "⁶⁷Zn": {"columns": "the atom (and its neighbours), its shortest and longest bonds in Å, C_Q in MHz in r²SCAN, LAK, HSE06 and semicore r²SCAN, and η in r²SCAN", "rows": ["12 (4 O) 1.92 2.04 27.9 28.4 28.2 29.8 0.63", "13 (4 O) 1.93 2.14 -20.7 -21.1 -21.7 -22.5 0.48", "14 (4 O) 1.95 2.01 21.9 22.3 22.3 22.7 0.67", "15 (4 O) 1.93 1.97 -6.6 -6.7 -6.9 -6.9 0.31", "16 (4 O) 1.92 2.05 22.2 22.8 22.5 22.4 0.36", "17 (4 O) 1.93 2.22 24.8 25.1 25.2 25.4 0.37", "18 (5 O) 2.03 2.09 10.6 10.9 10.9 -11.2 0.91", "19 (4 O) 1.83 2.03 -25.7 -25.8 -27.0 -25.8 0.91", "20 (4 O) 1.95 2.18 20.4 20.8 20.7 21.0 0.10", "21 (4 O) 1.95 2.06 22.2 22.7 22.5 22.9 0.21", "22 (5 O) 1.95 2.31 -13.7 -14.1 -14.2 -13.5 0.96", "23 (4 O) 1.91 2.06 23.5 23.9 23.9 24.0 0.29", "24 (5 O) 1.93 2.34 -30.9 -31.5 -31.9 -31.6 0.60", "25 (4 O) 1.90 2.01 -12.5 -12.7 -13.1 -13.4 0.33", "26 (4 O) 1.95 2.06 -19.9 -20.3 -21.0 -21.5 0.53", "27 (3 O) 1.84 1.92 51.9 52.7 52.7 53.8 0.22", "28 (4 O) 1.91 2.12 -23.4 -23.6 -24.3 -24.8 0.83", "29 (4 O) 1.91 2.05 17.2 17.5 17.5 16.9 0.19", "30 (4 O) 1.88 2.12 -31.7 -32.1 -33.3 -33.0 0.90", "31 (4 O) 1.91 2.05 -18.5 -18.7 -19.3 -20.3 0.72", "32 (4 O) 1.93 2.04 9.6 9.6 9.8 9.3 0.25", "33 (4 O) 1.89 2.10 -20.1 -20.4 -21.0 -20.3 0.58", "34 (5 O) 1.97 2.38 -13.0 -13.2 -13.5 -14.4 0.65", "35 (4 O) 1.88 2.07 -16.1 -16.2 -16.9 -16.4 0.38", "36 (4 O) 1.90 2.08 27.0 27.5 27.5 27.5 0.41", "37 (3 O) 1.85 1.98 49.5 50.1 50.3 51.2 0.72", "38 (3 O) 1.84 1.91 58.9 59.7 59.5 60.3 0.25", "39 (4 O) 1.91 2.01 14.0 14.3 14.3 14.2 0.49", "40 (4 O) 1.93 2.04 22.6 23.0 22.8 23.8 0.55", "41 (4 O) 1.86 2.06 26.9 27.3 27.4 27.4 0.39", "42 (4 O) 1.90 2.02 -13.2 -13.4 -13.8 -13.9 0.72", "43 (4 O) 1.95 2.12 -19.5 -19.7 -20.3 -20.5 0.70", "44 (4 O) 1.92 2.10 23.4 23.9 23.8 23.9 0.40", "45 (4 O) 1.94 2.06 28.8 29.3 29.2 30.4 0.33", "46 (4 O) 1.94 2.08 22.5 23.2 23.2 22.8 0.23", "47 (4 O) 1.96 2.02 -14.2 -14.4 -14.6 -15.0 0.63", "48 (4 O) 1.93 2.05 20.1 20.3 20.6 21.7 0.33", "49 (5 O) 2.01 2.11 14.3 14.5 14.3 15.7 0.77", "50 (4 O) 1.90 2.04 -13.8 -13.8 -14.3 -14.1 0.62", "51 (4 O) 1.95 2.03 -11.8 -12.1 -12.4 -12.2 0.55", "52 (5 O) 1.95 2.30 16.6 16.9 17.1 16.7 0.51", "53 (4 O) 1.91 2.07 -21.3 -21.5 -22.1 -21.7 0.35", "54 (4 O) 1.89 2.10 26.4 26.8 27.0 26.5 0.04", "55 (4 O) 1.92 2.02 14.7 14.9 14.9 15.1 0.53", "56 (4 O) 1.92 2.00 7.6 7.8 7.8 8.1 0.47", "57 (4 O) 1.93 2.05 21.2 21.6 21.3 23.4 0.73", "58 (4 O) 1.91 2.13 21.8 22.1 22.3 22.4 0.83", "59 (4 O) 1.88 2.23 -30.4 -30.8 -31.9 -31.5 0.56", "60 (4 O) 1.88 2.08 31.0 31.4 31.5 31.5 0.45", "61 (4 O) 1.95 2.33 31.5 32.2 32.5 33.4 0.47", "62 (4 O) 1.91 2.04 23.4 23.9 24.0 24.0 0.27", "63 (4 O) 1.87 2.11 22.6 22.9 23.4 -22.9 0.93", "64 (4 O) 1.87 2.04 -18.6 -18.8 -19.5 -19.7 0.71", "65 (4 O) 1.95 2.08 21.1 21.6 21.5 21.3 0.41", "66 (4 O) 1.93 2.08 18.5 18.7 18.9 19.1 0.43", "67 (4 O) 1.90 2.01 -17.1 -17.3 -17.9 -18.6 0.32", "68 (4 O) 1.89 2.20 21.0 21.3 21.3 22.0 0.84", "69 (3 O) 1.82 1.93 53.8 54.5 55.0 55.6 0.54", "70 (4 O) 1.96 2.00 -15.6 -15.9 -16.5 -15.4 0.80", "71 (4 O) 1.91 2.06 -25.2 -25.4 -26.7 -25.9 0.49"], "mean_size_of_C_Q_MHz": {"all": {"r²SCAN": 22.4, "LAK": 22.8, "HSE06": 23.0, "semicore r²SCAN": 23.2}, "the 4 with 3 O": {"r²SCAN": 53.5, "LAK": 54.3, "HSE06": 54.4, "semicore r²SCAN": 55.2}, "the 50 with 4 O": {"r²SCAN": 20.6, "LAK": 21.0, "HSE06": 21.2, "semicore r²SCAN": 21.4}, "the 6 with 5 O": {"r²SCAN": 16.5, "LAK": 16.8, "HSE06": 17.0, "semicore r²SCAN": 17.2}}}, "¹⁷O": {"columns": "the atom (and its neighbours), its shortest and longest bonds in Å, C_Q in MHz in r²SCAN, LAK, HSE06 and semicore r²SCAN, and η in r²SCAN", "rows": ["72 (GaZn2) 1.85 1.93 3.53 3.32 3.64 3.53 0.02", "73 (GaZn2) 1.84 1.98 4.10 3.76 4.31 4.10 0.57", "74 (GaZn3) 1.86 2.22 3.48 3.33 3.60 3.48 0.71", "75 (GaZn3) 1.83 2.10 -2.47 -2.31 -2.62 -2.48 0.54", "76 (GaZn3) 1.90 2.03 -2.88 -2.76 -2.98 -2.89 0.11", "77 (GaZn3) 1.85 2.05 -2.34 -2.20 -2.47 -2.36 0.54", "78 (Zn4) 1.84 2.08 1.48 1.33 1.55 1.50 0.60", "79 (GaZn3) 1.93 2.13 -3.22 -3.02 -3.36 -3.22 0.50", "80 (GaZn2) 1.81 1.99 3.46 3.21 3.60 3.45 0.87", "81 (Zn4) 1.92 1.97 1.60 1.63 1.60 1.59 0.91", "82 (GaZn3) 1.77 2.33 -3.45 -3.32 -3.57 -3.45 0.71", "83 (GaZn2) 1.83 2.00 4.93 4.61 5.08 4.92 0.66", "84 (GaZn3) 1.82 2.08 -2.67 -2.51 -2.82 -2.69 0.84", "85 (Ga2Zn2) 1.86 2.06 -2.09 -2.05 -2.09 -2.08 0.29", "86 (GaZn3) 1.90 2.02 1.38 1.35 1.40 1.38 0.89", "87 (GaZn2) 1.79 1.93 -3.60 -3.41 -3.76 -3.61 0.64", "88 (GaZn3) 1.85 2.12 -3.87 -3.72 -4.02 -3.87 0.30", "89 (GaZn2) 1.83 1.94 4.85 4.51 5.03 4.85 0.41", "90 (Zn4) 1.93 2.05 1.58 1.50 1.61 1.57 0.89", "91 (GaZn3) 1.89 2.06 2.19 2.05 2.28 2.21 0.70", "92 (GaZn3) 1.86 2.38 4.29 4.01 4.43 4.29 0.21", "93 (GaZn3) 1.90 2.16 -2.90 -2.76 -3.04 -2.90 0.29", "94 (GaZn2) 1.79 1.96 -4.58 -4.30 -4.77 -4.58 0.85", "95 (GaZn2) 1.83 1.98 -4.41 -4.05 -4.60 -4.41 0.71", "96 (Ga2Zn) 1.84 1.93 5.34 4.95 5.56 5.34 0.56", "97 (GaZn3) 1.85 2.07 -3.37 -3.21 -3.49 -3.38 0.87", "98 (Zn4) 1.95 2.08 2.73 2.64 2.81 2.72 0.99", "99 (Zn4) 1.95 2.09 -2.01 -1.89 -2.09 -2.01 0.98", "100 (Zn3) 1.87 1.93 3.07 2.80 3.20 3.07 0.17", "101 (GaZn2) 1.81 2.01 4.55 4.13 4.76 4.54 0.24", "102 (GaZn2) 1.83 1.98 4.03 3.80 4.18 4.04 0.84", "103 (Zn4) 1.93 2.07 -3.23 -3.08 -3.34 -3.22 0.16", "104 (GaZn3) 1.94 2.00 -2.79 -2.66 -2.86 -2.78 0.55", "105 (GaZn2) 1.85 1.97 6.02 5.65 6.21 6.02 0.20", "106 (Zn3) 1.86 1.90 4.31 3.79 4.55 4.32 0.58", "107 (Zn3) 1.84 1.93 4.44 4.00 4.63 4.45 0.63", "108 (Zn4) 1.82 2.18 3.50 3.19 3.66 3.51 0.29", "109 (Zn4) 1.89 1.98 -1.63 -1.55 -1.66 -1.62 0.56", "110 (Zn4) 1.98 2.08 -2.90 -2.77 -2.94 -2.89 0.78", "111 (GaZn3) 1.86 2.10 -3.90 -3.72 -4.06 -3.90 0.55", "112 (Zn4) 1.96 2.10 5.17 4.83 5.36 5.16 0.37", "113 (Zn4) 1.94 2.21 2.51 2.29 2.61 2.49 0.18", "114 (Zn4) 1.95 2.03 -2.26 -2.14 -2.29 -2.24 0.91", "115 (Zn4) 1.93 2.08 -2.03 -1.91 -2.10 -2.02 0.87", "116 (Zn4) 1.92 2.18 -1.82 -1.76 -1.86 -1.80 0.62", "117 (Zn4) 1.95 2.00 -1.80 1.65 -1.85 -1.78 0.94", "118 (Zn4) 1.90 2.04 -1.91 -1.80 -1.95 -1.90 0.87", "119 (GaZn3) 1.88 2.11 2.34 2.20 2.43 2.33 0.74", "120 (Zn4) 1.95 2.04 2.76 2.59 2.87 2.75 0.36", "121 (Ga2Zn2) 1.93 2.12 2.46 2.37 2.54 2.46 0.59", "122 (Zn4) 1.93 1.96 -1.32 -1.29 -1.34 -1.32 0.71", "123 (Zn4) 1.88 2.34 3.09 -2.90 3.24 3.08 0.98", "124 (Zn4) 1.92 2.20 -2.67 -2.50 -2.80 -2.66 0.21", "125 (Zn4) 1.93 2.02 1.78 1.68 1.85 1.78 0.75", "126 (GaZn2) 1.90 1.96 5.79 5.50 5.94 5.78 0.87", "127 (GaZn3) 1.86 2.14 2.95 -2.72 3.07 2.95 0.97", "128 (Ga2Zn) 1.83 1.97 5.32 4.98 5.50 5.32 0.73", "129 (Zn4) 1.88 2.11 2.01 1.98 2.03 2.00 0.91", "130 (Zn4) 1.91 2.02 -1.89 -1.79 -1.93 -1.88 0.73", "131 (Zn4) 1.92 1.95 2.29 2.19 2.35 2.28 0.79", "132 (GaZn2) 1.79 1.97 4.05 3.71 4.25 4.06 0.65", "133 (Zn4) 1.91 2.04 2.11 1.97 2.15 2.10 0.38", "134 (Zn4) 1.91 2.02 -1.61 -1.48 -1.65 -1.60 0.64", "135 (GaZn3) 1.91 2.12 2.39 2.31 2.47 2.39 0.68", "136 (GaZn2) 1.79 1.98 4.15 3.71 4.37 4.15 0.70", "137 (GaZn2) 1.85 1.91 5.15 4.71 5.40 5.15 0.77", "138 (GaZn3) 1.91 2.05 -3.29 -3.18 -3.39 -3.29 0.94", "139 (GaZn3) 1.86 2.23 -1.46 -1.30 -1.60 -1.48 0.63", "140 (GaZn3) 1.83 2.06 -2.74 -2.71 -2.83 -2.75 0.61", "141 (GaZn2) 1.84 1.95 4.63 -4.35 4.78 4.63 0.96", "142 (Zn4) 1.93 2.02 -1.88 -1.74 -1.95 -1.87 0.94", "143 (GaZn2) 1.83 1.92 4.71 4.31 4.93 4.71 0.54", "144 (GaZn3) 1.89 2.08 -2.23 -2.13 -2.30 -2.22 0.73", "145 (Zn4) 1.91 2.03 2.08 1.95 2.13 2.07 0.50", "146 (Zn5) 1.92 2.31 -1.63 -1.60 -1.67 -1.62 0.78", "147 (Zn4) 1.95 2.06 1.54 1.49 1.58 1.52 0.41", "148 (Zn4) 1.93 2.05 -2.72 -2.61 -2.75 -2.69 0.21", "149 (GaZn2) 1.81 1.96 4.92 4.60 5.09 4.93 0.61"], "mean_size_of_C_Q_MHz": {"all": {"r²SCAN": 3.08, "LAK": 2.89, "HSE06": 3.2, "semicore r²SCAN": 3.08}, "the 23 with 3 metals": {"r²SCAN": 4.52, "LAK": 4.18, "HSE06": 4.7, "semicore r²SCAN": 4.52}, "the 54 with 4 metals": {"r²SCAN": 2.5, "LAK": 2.37, "HSE06": 2.59, "semicore r²SCAN": 2.5}}}, "run_times": ["r²SCAN ground state, with core levels and field gradients, in VASP (150 atoms): 541 s on 16 vCPUs (AMD EPYC).", "LAK ground state, with core levels and field gradients, in VASP (150 atoms): 456 s on 16 vCPUs (AMD EPYC).", "HSE06 ground state, with core levels and field gradients, in VASP (150 atoms): 2,820 s on 16 vCPUs (AMD EPYC).", "semicore r²SCAN ground state, with core levels and field gradients, in VASP (150 atoms): 2,574 s on 16 vCPUs (AMD EPYC)."]}